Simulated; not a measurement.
{"formula": "Nb3MoSeS7", "space_group": "R3m", "property": "relaxed structure and formation energy", "method": {"name": "r²SCAN+rVV10", "program": "dft", "known_error": "On layered crystals in our tests, it missed measured formation enthalpies by 0.08 eV per atom and volumes by 1.9% on average. Its competing phases and elements may have used any of our builds. Put on one zero, their energies agreed within 0.13 meV per atom in nine of ten, but about one magnetic run in fifty ended in another state."}, "notes": ["The hull is built from a list of measured and predicted phases of these elements, in the same method. Most of those were relaxed by a learned potential and then loosely by DFT, which in a few left the potential's cell as it was.", "In our tests the cohesive energies of 22 transition metals missed by 0.4 eV per atom on average, and a compound carries its elements' errors in proportion.", "The states at the Fermi level are averaged over about 0.1 eV.", "A label such as Nb1 counts that element's sites, in the structure's order.", "The formation energy is relative to bcc Nb, bcc Mo, trigonal Se and orthorhombic S₈.", "Our list of phases has no other structure of this formula, so none was compared.", "r²SCAN+rVV10 can give a metal moments that are too large, or that the real one lacks, and can choose the wrong order."], "caution": "Some of these results are doubtful; see the notes after them.", "structure": {"cell": {"a": 3.319, "c": 73.738}, "sites": [["Nb", "3a", 0, 0, 0], ["Nb", "3a", 0, 0, 0.2501], ["Nb", "3a", 0, 0, 0.5003], ["Mo", "3a", 0, 0, 0.7484], ["Se", "3a", 0, 0, 0.1044], ["S", "3a", 0, 0, 0.0616], ["S", "3a", 0, 0, 0.3121], ["S", "3a", 0, 0, 0.3546], ["S", "3a", 0, 0, 0.5622], ["S", "3a", 0, 0, 0.6047], ["S", "3a", 0, 0, 0.8124], ["S", "3a", 0, 0, 0.8548]], "relaxed_in": "r²SCAN+rVV10", "before_relaxation": {"source": "a calculated one, made by putting other elements into a structure from the Materials Project or the Crystallography Open Database and relaxing it with the learned potential PET-OMat", "space_group": "R3m", "cell": {"a": 3.334, "c": 79.386}, "sites": [["Nb", "3a", 0, 0, 0], ["Nb", "3a", 0, 0, 0.252], ["Nb", "3a", 0, 0, 0.5046], ["Mo", "3a", 0, 0, 0.7506], ["Se", "3a", 0, 0, 0.1051], ["S", "3a", 0, 0, 0.065], ["S", "3a", 0, 0, 0.3136], ["S", "3a", 0, 0, 0.3532], ["S", "3a", 0, 0, 0.5656], ["S", "3a", 0, 0, 0.6052], ["S", "3a", 0, 0, 0.818], ["S", "3a", 0, 0, 0.8577]]}}, "values": {"formation_energy_eV_per_atom": -1.13, "energy_above_hull_meV_per_atom": 15, "cohesive_energy_eV_per_atom": 5.34, "band_gap_eV": 0.0, "states_at_fermi_level_per_eV_per_atom": 0.45, "unenhanced_sommerfeld_coefficient_mJ_per_K2_per_mol_of_atoms": 1.07, "density_g_per_cm3": 4.8, "volume_Å3_per_atom": 19.54, "magnetic_order": "ferromagnetic", "kind_of_order_is_decided_in_this_method": false, "net_moment_μB_per_formula_unit": 2.42, "dimensions_of_bonding": 2, "is_polar": true, "nearest_neighbours_Å": {"Mo–S": 2.43, "Nb–S": 2.47, "Mo–Se": 2.54}, "neighbours": {"Nb1, Nb2 and Nb3": "6 S at 2.47 to 2.48 Å and 6 Nb at 3.32 Å [NbS₆ trigonal prism]", "Mo": "3 S at 2.43 Å, 3 Se at 2.54 Å and 6 Mo at 3.32 Å [MoS₃Se₃ trigonal prism]", "Se": "3 Mo at 2.54 Å", "S1": "3 Mo at 2.43 Å", "S2, S3, S4, S5, S6 and S7": "3 Nb at 2.47 to 2.48 Å"}, "lowest_mixture_of_other_formulas": [{"formula": "Nb25S48", "space_group": "Cm", "share_of_atoms": 0.534, "formation_energy_eV_per_atom": -1.252, "structure_is_from": "the Materials Project"}, {"formula": "MoS2", "space_group": "P6_3/mmc", "share_of_atoms": 0.25, "formation_energy_eV_per_atom": -0.991, "structure_is_from": "the Materials Project"}, {"formula": "NbSe3", "space_group": "P2_1/m", "share_of_atoms": 0.111, "formation_energy_eV_per_atom": -0.801, "structure_is_from": "the Materials Project"}, {"formula": "Nb3S5", "space_group": "P1", "share_of_atoms": 0.105, "formation_energy_eV_per_atom": -1.335, "structure_is_from": "the Materials Project"}], "energy_above_that_mixture_meV_per_atom": 15}, "notes_on_the_results": {"notes": ["DFT reaches this structure both by itself and after a learned potential has taken the relaxation's first steps. No distortion of lower symmetry was looked for, except any that an order of spins or orbitals brings, so the crystal may be unstable against one.", "The crystal's relaxation moved far from the starting structure.", "Through its 6 S, each Nb shares edges with 6 Nb. Through its 3 Se and 3 S, Mo shares edges with 6 Mo.", "The strongest bonds, judged by their lengths, form layers, and the shortest contact between those is S–S at 3.54 Å.", "The magnetic order is undecided, since the lowest states are too close to rank with confidence."]}, "run_times": {"relaxation_and_ground_state": ["The learned potential PET-MAD, first guess at the structure, which DFT may not use (12 atoms): 12 s on 4 vCPUs (Intel Xeon).", "r²SCAN+rVV10 single point, 15 runs: from 10 s (12 atoms, 256 k-points, light settings) to 1.9 min (24 atoms, 169 k-points, spin-polarised, light settings) on 4 vCPUs, summing to 9.1 min.", "r²SCAN+rVV10 single point, 13 runs (spin-polarised, light settings): from 16 s (12 atoms, 338 k-points) to 1.9 min (24 atoms, 200 k-points) on 16 vCPUs, summing to 10 min.", "r²SCAN+rVV10 relaxation, 7 runs (spin-polarised): from 14 s (12 atoms, 196 k-points, 5 steps) to 1.8 min (24 atoms, 256 k-points, 4 steps) on 16 vCPUs, summing to 5.0 min.", "r²SCAN+rVV10 relaxation (12 atoms, 64 k-points, spin-polarised, 6 steps): 5 s on one H100 GPU.", "r²SCAN+rVV10 relaxation (12 atoms, 64 k-points, spin-polarised, 2 steps): 26 s on 4 vCPUs (Intel Xeon Platinum 8488C).", "r²SCAN+rVV10 single point with band energies (12 atoms, 512 k-points, bands at 114 k-points, spin-polarised): 43 s on 16 vCPUs (Intel Xeon).", "Together these used 4.9 vCPU-hours and 5 s of an H100."]}}